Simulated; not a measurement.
{"property": "XPS core-level shifts at a defect", "host": "Hf₀.₅Zr₀.₅O₂ in hafnia's polar orthorhombic form, with Hf and Zr in alternate (001) planes", "formula": "HfZrO4", "space_group": "Pc", "defect": "Y on a site of Hf next to a vacancy of O", "symbol": "Y_Hf–v_O(-1)", "charge": -1, "series": ["Core-level shifts of Y in Hf₀.₅Zr₀.₅O₂ in hafnia's polar orthorhombic form, with Hf and Zr in alternate (001) planes", "Core-level shifts of the host's atoms around a guest on a site of Hf next to a vacancy of O in Hf₀.₅Zr₀.₅O₂ in hafnia's polar orthorhombic form, with Hf and Zr in alternate (001) planes"], "method": "Every value is calculated by DFT, and not measured, in the plane-wave PAW program VASP 6.6.1. The cell has 144 sites, on a lattice from r²SCAN in our DFT code, with one mean-value k-point, a cutoff of 410 eV and the PAW files Hf_sv_GW, O, Y_sv and Zr_sv. The start is the lowest state of this charge in an earlier search of many sites, shapes and spins, in r²SCAN and HSE06. Its relaxation is in the meta-GGA r²SCAN, as a closed shell. That state's bonds, charges and core levels are used to choose at most three atoms, within 5.5 Å of the defect. On that structure, r²SCAN, the screened hybrid HSE06 and the GGA PBEsol give each one's binding energy as the difference of two total energies (ΔSCF), without and with a whole core hole. Its electron leaves the cell, the valence electrons relax, and the atoms and the other core electrons are held. The hole has no spin, and there is no spin–orbit coupling. Such an energy holds a constant of the PAW file, so only its shift is given, from a reference in the same supercell. Our own code aligns each cell with the perfect one by its far atoms' core levels, and takes out the potential of a charged defect's images, as Kumagai and Oba's point charges (Phys. Rev. B 89, 195205) in the crystal's calculated static permittivity. Bader charges are from critic2, with the smooth valence density summed in the whole density's basins, so they can differ from all-electron ones. The warm-ups start from neutral atoms' density, which in a charged cell draws a harmless warning from VASP's mixer (BRMIX).", "definitions": "A positive shift is to a higher binding energy. It's that between two peaks of one sample, with one Fermi level, in the limit of few defects. A defect that moves the Fermi level also moves all the peaks together, which isn't counted. A charged defect's own potential is counted, with no screening by free carriers or by a nearby defect of the other sign. The initial-state part is from the Kohn–Sham core level in the ground state, and the screening part is the rest, which is negative where the electrons screen the hole better than at the reference. The final state is the one that an SCF with a closed shell reached, and there are no satellites, widths or intensities. Few atoms lie beside a dilute defect, so a shift doesn't show that its peak could be seen. A small v is a vacancy.", "lab_check": "This method missed its lab check, whose mark was a mean miss of 25%. On 36 shifts of a host's atom with one or two known bonds changed, r²SCAN's mean miss was 0.63 eV, or 56% of the measured shifts' mean size (59% in HSE06 and 52% in PBEsol). Of the 34 that were measured at 0.3 eV or more, it gave 33 the right sign and 1 almost no shift, but it gave the smaller shift of Si–H in silicon the wrong sign. All are lines of O, C, Si, Ge or As, so no metal's line was checked, and none was measured at a lone defect in a bulk crystal. They are of the same bond at a surface, at an interface or in a film, where its strain, screening and charge differ. Our shift was too large in 13 of the 14 where our defect was charged (mostly O–H), and too small in 15 of the 22 where it was neutral. On 6 shifts between two forms of a guest, mostly in heavily doped or implanted samples, r²SCAN's mean miss was 2.55 eV (89%), with every sign right. Most of that miss is from two shifts in SiO₂ between forms of opposite charge, which it made about 2.5 times too large.", "known_error": "In our tests in r²SCAN, a cell about twice as large moved 35 shifts at 16 charged defects by a mean 0.02 eV (1.5% of their mean size) and at most 0.08, and 12 shifts at 6 neutral ones by a mean 0.04 eV (6%) and at most 0.15, at a deep defect in silicon. A cutoff of 600 eV with harder PAW files for the light elements moved 20 shifts by a mean 0.01 eV (0.7%). Like atoms' core levels in the perfect cells differ by up to 0.04 eV, and mostly by under 0.01, so a shift of under 0.1 eV means little. Searching 61 defects again, with three times the random moves, found a lower state at 7 of their 183 stable charges (4%).", "notes": ["Any electrons in the empty site are counted in its neighbours' Bader charges, and can be shared out unevenly among like atoms, so only their sum is reliable.", "In our tests on a few gas molecules, this PAW file for Hf, with its frozen core, made Hf 4f shifts from the HfO₂ molecule's line about 0.3 eV (19%) larger than all-electron ΔSCF's in PySCF."], "lines": [{"line": "Y 3d", "atom": "Y1", "which": "the defect's own Y", "neighbours_in_r²SCAN": "7 O at 2.17 to 3.03 Å", "Bader_charge_in_r²SCAN_e": 2.13, "against": "the line of Y_Hf(-1) in the same crystal", "shift_eV": {"r²SCAN": -0.29, "HSE06": -0.31, "PBEsol": -0.25}, "agreement_between_methods": "The three methods agree on the sign. They span 0.06 eV, or 21% of their mean size.", "parts_in_r²SCAN_eV": {"initial_state": 0.11, "screening": -0.4}, "alignment_and_images_included_in_r²SCAN_eV": -0.04, "reference_sites_in_r²SCAN": [{"neighbours": "7 O at 2.16 to 2.35 Å", "Bader_charge_e": 2.24}]}, {"line": "O 1s", "atom": "O3", "which": "the O whose bonds the defect changes most, or one of several such, which is on or near a site of its own, 2.2 Å from the nearest part of the defect", "neighbours_in_r²SCAN": "1 Zr at 2.05 Å, 1 Hf at 2.07 Å and 1 Y at 2.17 Å", "Bader_charge_in_r²SCAN_e": -1.33, "against": "the line of O on the same kind of site in the perfect crystal", "shift_eV": {"r²SCAN": -0.44, "HSE06": -0.46, "PBEsol": -0.41}, "shift_from_the_mean_line_of_all_its_sites_eV": {"r²SCAN": -0.66, "HSE06": -0.7, "PBEsol": -0.64}, "agreement_between_methods": "The three methods agree on the sign. They span 0.05 eV, or 11% of their mean size.", "parts_in_r²SCAN_eV": {"initial_state": -0.46, "screening": 0.02}, "alignment_and_images_included_in_r²SCAN_eV": -0.22, "reference_sites_in_r²SCAN": [{"share": 0.25, "neighbours": "2 Hf at 2.12 to 2.24 Å and 2 Zr at 2.15 to 2.26 Å", "Bader_charge_e": -1.34, "shift_from_the_mean_eV": 0.21}, {"share": 0.25, "neighbours": "2 Hf at 2.13 to 2.25 Å and 2 Zr at 2.13 to 2.26 Å", "Bader_charge_e": -1.34, "shift_from_the_mean_eV": 0.23}, {"is_this_atom's": true, "share": 0.25, "neighbours": "2 Hf at 2.04 to 2.13 Å and 1 Zr at 2.17 Å", "Bader_charge_e": -1.32, "shift_from_the_mean_eV": -0.22}, {"share": 0.25, "neighbours": "2 Zr at 2.04 to 2.16 Å and 1 Hf at 2.13 Å", "Bader_charge_e": -1.32, "shift_from_the_mean_eV": -0.22}]}, {"line": "Hf 4f", "atom": "Hf4", "which": "the Hf whose bonds the defect changes most, or one of several such, which is on or near a site of its own, 2.3 Å from the nearest part of the defect", "neighbours_in_r²SCAN": "6 O at 2.04 to 2.28 Å", "Bader_charge_in_r²SCAN_e": 2.42, "against": "the line of Hf in the perfect crystal", "shift_eV": {"r²SCAN": -0.76, "HSE06": -0.79, "PBEsol": -0.67}, "agreement_between_methods": "The three methods agree on the sign. They span 0.12 eV, or 16% of their mean size.", "parts_in_r²SCAN_eV": {"initial_state": -0.41, "screening": -0.35}, "alignment_and_images_included_in_r²SCAN_eV": -0.22, "reference_sites_in_r²SCAN": [{"neighbours": "7 O at 2.04 to 2.25 Å", "Bader_charge_e": 2.66}]}], "structure_in_r²SCAN": {"shape": "One Y lies on a 7-fold site of Hf, with 7 O at 2.17 to 3.03 Å. A 4-fold site of O is empty, 2.03 Å from the Y. The empty site of O is of kind 1 of 4, which has 2 Hf at 2.12 to 2.24 Å and 2 Zr at 2.15 to 2.26 Å in the perfect crystal.", "largest_force_eV_per_Å": 0.03, "triplet_above_the_closed_shell_at_this_structure_and_k_point_eV": 1.2, "nearest_and_most_shifted_atoms": {"columns": "atom, x, y and z (Å from the defect's middle), Bader charge (e), and initial-state shift (eV; Hf 4f, O 1s, Y 3d and Zr 3d) from its own site in the perfect crystal, or for one of the defect's own atoms from its reference", "rows": ["Y1 0.649 0.499 -0.598 +2.13 +0.11", "Zr2 0.419 -1.881 1.859 +1.99 -0.73", "O3 -0.217 2.285 -1.477 -1.33 -0.46", "Hf4 -1.907 -1.895 -0.645 +2.42 -0.41", "O5 1.281 1.484 1.340 -1.33 -0.31", "Zr6 -2.233 0.497 1.874 +2.44 -0.51", "O7 2.509 1.552 -1.434 -1.33 -0.35", "O8 -0.921 -0.562 -1.900 -1.37 -0.16", "O9 1.848 -0.949 -1.954 -1.36 -0.42", "O10 2.003 -0.921 0.652 -1.35 -0.29", "O11 -0.835 -0.501 3.103 -1.36 -0.03", "O12 -1.379 -2.845 1.167 -1.34 -0.06", "O13 -3.239 -0.857 0.599 -1.36 -0.03", "O14 -1.314 2.115 1.044 -1.35 +0.01", "O15 -0.162 -2.911 -1.379 -1.33 -0.13", "Zr16 3.039 0.491 1.889 +2.66 -0.22"]}, "references": {"Y_Hf(-1)": "One Y lies on a 7-fold site of Hf, with 7 O at 2.16 to 2.35 Å."}, "primitive_cell_Å": ["0.0000 5.0511 0.0000", "-0.0077 0.0000 5.0781", "5.2654 0.0000 -0.0080"], "supercell_matrix": [[-2, 1, -1], [1, -2, -1], [-1, -2, 1]], "nearest_image_Å": 12.5}, "run_times": ["r²SCAN relaxation in VASP, with core levels and a triplet's single point, 2 runs (143 to 144 atoms): 714 to 928 s each on 16 vCPUs (AMD EPYC).", "r²SCAN relaxation of the perfect cell in VASP, with core levels (144 atoms): 748 s on 16 vCPUs (AMD EPYC).", "r²SCAN single point in VASP, and its Bader charges in critic2, 3 runs (143 to 144 atoms): 177 to 243 s each on 16 vCPUs (AMD EPYC, Intel Xeon).", "r²SCAN single points without a core hole and with each, in VASP, from a semilocal warm-up, 4 runs (143 to 144 atoms): 438 to 1,934 s each on 16 vCPUs (AMD EPYC).", "HSE06 single point without a core hole, in VASP, from a semilocal warm-up, 3 runs (143 to 144 atoms): 1,276 to 1,587 s each on 16 vCPUs (AMD EPYC).", "HSE06 single point with a core hole, in VASP, from a semilocal warm-up, 9 runs (143 to 144 atoms): 953 to 2,080 s each on 16 vCPUs (AMD EPYC, Intel Xeon).", "PBEsol single points without a core hole and with each, in VASP, from a semilocal warm-up, 4 runs (143 to 144 atoms): 208 to 752 s each on 16 vCPUs (AMD EPYC).", "PBEsol single point without a core hole, in VASP, from a semilocal warm-up (144 atoms): 122 s on 16 vCPUs (AMD EPYC)."]}